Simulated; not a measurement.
{"formula": "TlTi5Se8", "space_group": "C2/m", "property": "surface energy and work function", "of": {"face": "(1 0 0)", "termination": "Se, with Ti at 0.54 Å beneath it as cut"}, "method": {"name": "r²SCAN on a slab", "program": "dft", "known_error": "In our r²SCAN tests on four faces of Fe and Ni, work functions were 0.25 to 1.0 eV too low, and Fe's mean surface energy matched measurement; other magnets' are untested."}, "notes": ["The slab was started in the crystal's magnetic order, and no other was tried at the face.", "The surface stress is rough: in our test on one face of a metal, it went from 0.8 to 1.9 N/m with the mesh and the thickness.", "The moments are sizes, for each element's outermost atoms, however deep those lie. Each is within a sphere whose radius is about 0.4 of its atom's shortest bond, so a change in that bond at the face changes the value by that alone.", "The cut breaks 12.0 Ti–Se (2.50 to 2.74 Å) and 6.0 Ti–Ti (3.32 Å) bonds per nm², for the two new faces together.", "The slab is bare and stoichiometric. A learned potential (PET-OMat) chose its cut and starting positions, from which r²SCAN relaxed it, with its middle held. A reconstruction may have been missed, and no other thickness was tried.", "The values leave out spin–orbit coupling.", "The remaining notes are on the crystal's structure and ground state.", "Without a U, r²SCAN can turn an insulating sulfide or selenide with moments into a metal, as r²SCAN did GaV₄S₈ in our tests, though most such metals had no gap in HSE06 either.", "r²SCAN can give a metal moments that are too large, or that the real one lacks, and can choose the wrong order."], "caution": "The crystal's structure or ground state is in some doubt; see the notes after the results.", "values": {"surface_energy_J_per_m2": 0.67, "work_function_eV": 4.55, "tensile_surface_stress_averaged_over_directions_N_per_m": 0.7, "outer_atoms_move_out_from_slab_middle_A": {"Se": 0.11}, "moment_within_spheres_of_topmost_atoms_μB": {"Ti": 0.42}, "their_moment_within_spheres_in_the_crystal_μB": {"Ti": 0.78}}, "structure": {"cell": {"a": 18.874, "b": 3.624, "c": 9.179, "beta": 103.95}, "sites": [["Tl", "2a", 0, 0, 0], ["Ti", "2d", 0, 0.5, 0.5], ["Ti", "4i", 0.1505, 0, 0.4894], ["Ti", "4i", 0.2094, 0, 0.8519], ["Se", "4i", 0.0733, 0, 0.674], ["Se", "4i", 0.261, 0, 0.3425], ["Se", "4i", 0.3391, 0, 1.0021], ["Se", "4i", 0.4143, 0, 0.6831]], "relaxed_in": "r²SCAN", "starting_structure": "a measured one from the Crystallography Open Database", "slab": {"atoms": 28, "thickness_A": 18.3, "surface_cell": {"a": 3.62, "b": 9.18, "gamma": 90.0}}}, "ground_state": {"method": "r²SCAN", "program": "dft", "energy_above_hull_meV_per_atom": 0, "magnetic_order": "ferromagnetic", "kind_of_order_is_decided_in_this_method": false}, "notes_on_the_results": {"notes": ["Another cut of this face gives 0.58 J/m², as the mean of its two sides.", "The remaining notes are on the crystal's structure and ground state.", "The magnetic order is undecided, since the lowest states are too close to rank with confidence."]}, "run_times": {"this_property": ["The learned potential PET-OMat, first guess at the structure, which DFT may not use (14 atoms): 13 s on 4 vCPUs (Intel Xeon).", "The learned potential PET-OMat, screening and relaxations of candidate slabs, 3 runs (at most 96 atoms): from 68 s (1 face) to 4.0 min (16 faces) on 16 vCPUs, summing to 6.8 min.", "r²SCAN relaxation in a fixed cell, 4 runs (spin-polarised, cell with vacuum): from 2.4 min (28 atoms, 40 k-points, 7 steps) to 4.6 min (84 atoms, 8 k-points, 7 steps) on 16 vCPUs, summing to 14 min.", "r²SCAN single point, 7 runs (spin-polarised): from 58 s (14 atoms, 648 k-points) to 4.6 min (84 atoms, 18 k-points, cell with vacuum) on 16 vCPUs (AMD EPYC), summing to 18 min.", "Together these used 10 vCPU-hours.", "These runs were for 4 cuts of its faces together."]}}